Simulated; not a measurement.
{"material": "amorphous Sn₆₃In₃₇ oxide", "nominal_atomic_percent": {"In": 13.14, "O": 64.48, "Sn": 22.38}, "how_its_cells_were_made": "The learned potential PET-MAD-S 1.6 cooled 6 melts of about 101 atoms (starting temperature 3400 to 4100 K) at 74 to 91 K/ps, with its pressure corrected to DFT's, to 45% of their starting temperature, and then to 300 K in a few ps. VASP, in r²SCAN+rVV10 without spin, then relaxed each glass's atoms and volume at 0 K. Springs kept the hot anions from pairing. So fast a quench leaves more disorder than a real glass has, and the composition may really crystallise or unmix.", "cell": "Number 1 of 6. One cell's values scatter about the glass's.", "atoms_in_the_cell": {"In": 14, "O": 67, "Sn": 23}, "structure": {"method": "A learned potential's quench, last relaxed in r²SCAN+rVV10 by our DFT code.", "cubic_cell_side_angstrom": 11.055, "positions_angstrom": {"In": [[0.9, 0.36, 1.42], [4.21, 0.29, 3.0], [7.05, 1.69, 9.19], [1.96, 8.97, 7.52], [8.4, 4.0, 1.13], [2.57, 3.0, 8.11], [8.51, 10.47, 6.29], [2.58, 8.66, 4.11], [8.61, 7.51, 4.32], [6.77, 7.29, 7.77], [10.78, 3.03, 3.3], [2.71, 3.7, 1.44], [2.89, 3.47, 4.89], [5.47, 5.22, 3.68]], "O": [[4.01, 9.14, 9.97], [7.53, 8.2, 6.05], [9.68, 5.84, 1.46], [6.25, 10.47, 6.48], [1.06, 7.65, 0.51], [9.56, 9.39, 4.76], [7.67, 5.61, 10.91], [0.84, 2.48, 1.24], [3.51, 4.44, 3.2], [7.11, 3.76, 8.76], [10.62, 0.31, 3.03], [0.51, 2.29, 8.22], [9.53, 8.56, 10.42], [0.58, 4.96, 3.62], [2.6, 7.14, 5.57], [2.14, 10.67, 3.11], [6.23, 3.52, 2.58], [8.51, 10.7, 1.26], [6.82, 8.4, 0.64], [8.78, 1.11, 7.99], [2.43, 6.98, 8.45], [9.27, 8.22, 2.39], [1.73, 4.09, 9.71], [4.93, 9.9, 1.52], [5.06, 1.54, 4.55], [5.5, 1.91, 7.69], [1.88, 4.75, 6.35], [9.8, 6.16, 5.39], [2.25, 10.41, 0.29], [4.63, 4.7, 5.63], [1.68, 9.84, 5.64], [10.69, 0.71, 10.66], [9.04, 9.4, 7.98], [8.05, 0.52, 4.43], [5.29, 0.79, 10.55], [4.5, 3.98, 0.17], [0.32, 7.61, 6.87], [5.54, 6.45, 9.11], [0.46, 9.43, 8.95], [9.72, 3.57, 10.44], [7.22, 2.56, 0.1], [8.81, 2.83, 2.74], [8.56, 6.74, 8.55], [3.45, 10.65, 7.8], [3.06, 1.97, 6.36], [6.92, 9.08, 3.51], [9.87, 3.2, 5.19], [3.44, 6.55, 11.0], [7.0, 5.46, 6.7], [10.77, 6.1, 9.5], [4.14, 4.44, 8.11], [4.25, 10.0, 4.74], [1.33, 5.11, 0.94], [3.66, 1.84, 1.68], [7.13, 3.12, 5.55], [5.12, 7.31, 4.12], [0.76, 7.57, 3.71], [10.52, 0.56, 6.08], [2.51, 1.7, 9.82], [7.6, 10.82, 9.88], [6.25, 0.9, 2.18], [1.38, 2.12, 4.18], [7.61, 5.63, 3.96], [9.46, 4.17, 7.43], [4.87, 7.74, 6.88], [5.72, 6.21, 1.71], [3.41, 8.02, 2.29]], "Sn": [[5.76, 8.81, 5.35], [7.01, 2.07, 3.79], [3.51, 0.0, 9.82], [6.66, 10.53, 0.58], [1.62, 6.03, 10.14], [5.53, 8.12, 2.31], [9.61, 10.48, 9.59], [8.82, 4.87, 9.18], [10.07, 2.29, 6.96], [0.44, 2.57, 10.24], [4.6, 0.6, 6.37], [8.6, 7.41, 0.67], [8.49, 4.67, 5.57], [5.46, 2.4, 0.98], [0.75, 6.24, 5.4], [8.86, 10.23, 3.1], [10.27, 7.81, 8.51], [2.9, 8.5, 0.44], [0.44, 6.41, 2.13], [0.81, 0.23, 4.66], [3.6, 6.1, 7.01], [5.86, 3.85, 7.13], [5.33, 5.76, 10.85]]}}, "density": {"method": "The volume that VASP's r²SCAN+rVV10 gave after the learned potential's quench.", "known_error": "It was 4% from the measured density (root mean square) in 45 oxide glasses and dense films.", "g_per_cm3": 6.65}, "thermal_conductivity": {"method": "Calculated by the harmonic theory of Allen and Feldman, in r²SCAN+rVV10 without spin, by our plane-wave PAW DFT code. That relaxed the cell's atoms again at its volume, to 0.003 eV/Å, and found its force constants by perturbation theory, at 500 eV and Γ. They were interpolated to 4×4×4 wavevectors, with the long-ranged forces of the Born charges. A mode's diffusivity sums its couplings to the others by the heat flux, and we gave that sum's delta function a Gaussian's standard deviation of 1 meV, which is four spacings of the lower half of the modes. The modes have Bose–Einstein statistics, and the structure is frozen at every temperature. Anharmonicity, the long free paths of sound waves, any electrons' heat and a film's interfaces are left out.", "known_error": "It usually reads low, and it failed its check on films. For about 55 bulk oxide glasses at room temperature, it gave a median 0.8 of the measured value, and 0.65 to 1.1 for eight in ten. About a quarter of those were measured as diffusivities, which we multiplied by our own heat capacities. For 19 oxide and nitride films the median was 0.8 too, but that range was 0.5 to 1.6, and it predicted the changes between one laboratory's films no better than assuming none. In–Zn and In–Ga–Zn oxides read 0.45 to 0.75, and no oxide of Hf or Zr could be checked. Other temperatures are nearly unchecked, and the cold values can be much lower still, as Si₃N₄'s was at 100 K.", "at_300_k_w_per_m_k": 0.785, "along_x_y_and_z_at_300_k_w_per_m_k": [0.743, 0.839, 0.773], "by_temperature_w_per_m_k": {"100 K": 0.435, "150 K": 0.573, "200 K": 0.67, "250 K": 0.738, "300 K": 0.785, "400 K": 0.843, "500 K": 0.875, "600 K": 0.893}}, "dielectric_response": {"method": "Perturbation theory in r²SCAN+rVV10 by our DFT code, on a shifted 2×2×2 mesh, with the ions' part from the harmonic modes at Γ. One soft mode can dominate that part in a cell.", "known_error": "These weren't themselves checked against measurements. In 356 oxide cells both constants were a median 2% above those of a method in VASP, whose static constant erred by about 25% against measured oxides. That one was 1.6 to 1.8 times too high for five of nine films with much La or Zr, and only 0.4 to 0.6 of the four highest measured constants, those of Nb₂O₅, SrTa₂O₆, LaLuO₃ and a bismuth borate.", "electronic_dielectric_constant": 4.36, "static_dielectric_constant": 15.8, "mean_born_charges_e": {"In": 3.37, "O": -2.09, "Sn": 4.05}}, "run_times": ["r²SCAN+rVV10 relaxation, perturbation theory with a field and Allen–Feldman sums in our DFT code (104 atoms): 775 s on 16 vCPUs (AMD EPYC)."]}